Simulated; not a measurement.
{"formula": "Sr2CaSn9", "space_group": "P4/mmm", "property": "Mössbauer parameters", "of": {"nucleus": "119Sn"}, "method": {"name": "r²SCAN", "program": "dft", "known_error": "In our tests its isomer shifts missed 27 measured ones by 0.12 mm/s on average, and its splittings were typically a quarter off, and too large for tin(II)."}, "notes": ["The parameters are for atoms at rest. Velocities are for the γ ray of 23.87 keV. The splitting has the sign of eQVzz, for the excited level's tabulated quadrupole moment Q of −132 mb (Stone, IAEA, INDC(NDS)-0833, 2021). A site's number counts its element's sites in the structure's order.", "The isomer shift is against CaSnO₃ or SnO₂, from the density at the nucleus by a straight line that is fitted to the measured shifts of 27 sites. How well it ranks similar crystals hasn't been tested.", "Spin–orbit coupling is left out, which can move the gradients at and beside Sn. In our tests it moved some heavy elements' by next to nothing, and Bi's in Bi₂Se₃ by over half.", "The remaining notes are on the crystal's structure and ground state.", "r²SCAN puts grey tin, the reference for Sn, about 0.1 eV per atom too far below white tin, the metal (against the real difference in Mehl et al., arXiv:2010.07168). So a metal's formation energy can be about 0.1 eV too high for each Sn atom, as our fit to measured intermetallics also finds, with a wide scatter. That changes its energy above the hull only where elemental Sn is a competing phase."], "structure": {"cell": {"a": 4.808, "c": 14.46}, "sites": [["Sr", "2g", 0, 0, 0.3309], ["Ca", "1a", 0, 0, 0], ["Sn", "1c", 0.5, 0.5, 0], ["Sn", "2e", 0, 0.5, 0.5], ["Sn", "2h", 0.5, 0.5, 0.3316], ["Sn", "4i", 0, 0.5, 0.1615]], "relaxed_in": "r²SCAN", "starting_structure": "a calculated one from the Alexandria database"}, "values": {"sites": {"Sn1": {"isomer_shift_mm_per_s": 2.59, "quadrupole_splitting_mm_per_s": -0.87, "Vzz_1e21_V_per_m2": 10.5, "asymmetry": 0, "Vzz_axis": "along c"}, "Sn2": {"isomer_shift_mm_per_s": 2.6, "quadrupole_splitting_mm_per_s": -1.1, "Vzz_1e21_V_per_m2": 13.3, "asymmetry": 0.0, "Vzz_axis": "at right angles to c"}, "Sn3": {"isomer_shift_mm_per_s": 2.62, "quadrupole_splitting_mm_per_s": -1.23, "Vzz_1e21_V_per_m2": 14.9, "asymmetry": 0, "Vzz_axis": "along c"}, "Sn4": {"isomer_shift_mm_per_s": 2.61, "quadrupole_splitting_mm_per_s": -1.12, "Vzz_1e21_V_per_m2": 13.5, "asymmetry": 0.0, "Vzz_axis": "at right angles to c"}}, "mean_isomer_shift_mm_per_s": 2.6}, "ground_state": {"method": "r²SCAN", "program": "dft", "energy_above_hull_meV_per_atom": 77, "magnetic_order": "none"}, "notes_on_the_results": {"notes": ["By Löwdin's projections, Sn2's valence shell holds 1.51 s and 2.44 p electrons, of which the p orbital along the axis of Vzz holds 0.71 electrons, and the two across it 0.87 each on average; Sn3's valence shell holds 1.51 s and 2.43 p electrons, of which the p orbital along the axis of Vzz holds 0.69 electrons, and the two across it 0.87 each on average; Sn4's valence shell holds 1.55 s and 2.49 p electrons, of which the p orbital along the axis of Vzz holds 0.71 electrons, and the two across it 0.89 each on average. These counts move charge from anions to cations, so they compare only between sites with like neighbours, and to about 0.03 electron. In our tests an imbalance of under 0.2 electron followed the gradient poorly. In a few test crystals an s electron was worth about +3.6 mm/s of shift, and a p electron −0.4."]}, "run_times": {"this_property": ["r²SCAN single point with electric field gradients (12 atoms, 588 k-points): 13 s on 16 vCPUs (AMD EPYC).", "r²SCAN single point with electric field gradients (12 atoms, 256 k-points): 25 s on 4 vCPUs (AMD EPYC).", "r²SCAN single point (12 atoms, 256 k-points): 38 s on 4 vCPUs (AMD EPYC).", "Together these used 7.7 vCPU-minutes."]}}